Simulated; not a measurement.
{"formula": "TiBiSb", "space_group": "Fmmm", "property": "Mössbauer parameters", "of": {"nucleus": "121Sb"}, "method": {"name": "r²SCAN", "program": "dft", "known_error": "In our tests its isomer shifts missed 16 measured ones by 0.5 mm/s on average, and its quadrupole couplings missed 83 measured ones of various elements, three of them Sb's, by 10% in the median."}, "notes": ["The parameters are for atoms at rest. Velocities are for the γ ray of 37.13 keV. The coupling is eQVzz, for the ground level's tabulated quadrupole moment Q of −543 mb (Stone, IAEA, INDC(NDS)-0833, 2021).", "The isomer shift is against InSb, from the density at the nucleus by a straight line that is fitted to the measured shifts of 16 sites. In our tests that line put InSb itself at +0.47 mm/s, and not at zero. How well it ranks similar crystals hasn't been tested.", "Spin–orbit coupling is left out, which can move the gradients at and beside Bi and Sb. In our tests it moved some heavy elements' by next to nothing, and Bi's in Bi₂Se₃ by over half.", "Where the asymmetry is near 1, the signs and Vzz's axis say little."], "structure": {"cell": {"a": 5.86, "b": 9.566, "c": 9.825}, "sites": [["Ti", "8f", 0.25, 0.25, 0.25], ["Bi", "8h", 0, 0.1568, 0], ["Sb", "8i", 0, 0, 0.3478]], "relaxed_in": "r²SCAN", "starting_structure": "a calculated one from the Open Quantum Materials Database"}, "values": {"sites": {"Sb": {"isomer_shift_mm_per_s": -0.5, "quadrupole_coupling_mm_per_s": 7.91, "Vzz_1e21_V_per_m2": -18.1, "asymmetry": 0.84, "Vzz_axis": "along b"}}}, "ground_state": {"method": "r²SCAN", "program": "dft", "energy_above_hull_meV_per_atom": 103, "magnetic_order": "none"}, "notes_on_the_results": {"notes": ["By Löwdin's projections, Sb's valence shell holds 1.71 s and 3.49 p electrons, of which the p orbital along the axis of Vzz holds 1.29 electrons, and the two across it 1.10 each on average. These counts move charge from anions to cations, so they compare only between sites with like neighbours, and to about 0.03 electron. In our tests an imbalance of under 0.2 electron followed the gradient poorly. In a few test crystals an s electron was worth about −19 mm/s of shift, and a p electron +1."]}, "run_times": {"this_property": ["r²SCAN single point with electric field gradients (6 atoms, 2,880 k-points): 16 s on 16 vCPUs (Intel Xeon).", "r²SCAN single point with electric field gradients (6 atoms, 1,372 k-points): 35 s on 4 vCPUs (Intel Xeon).", "r²SCAN single point (6 atoms, 9×9×9 k-mesh): 26 s on 4 vCPUs (Intel Xeon).", "Together these used 8.3 vCPU-minutes."]}}